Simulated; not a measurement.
{"reaction": "ScBr3 → ScBr2 + Br", "what": "Loss of Br from scandium tribromide as a radical, in the gas", "about": "Each species is calculated as one uncharged molecule in vacuum, in its lowest form found, whatever its form in a real solid, liquid or vapour. Molecules are chosen to fill series, and some have never been made.", "series": ["Loss of Br from MBr3 as a radical, in the gas", "Loss of X from ScX3 as a radical, in the gas", "Loss of Br from ScBrZ2 as a radical, in the gas", "Loss of Br from ScBrₙ as a radical, in the gas"], "method": {"program": "The DFT code, in Gaussian basis sets, with all electrons and scalar relativity (X2C).", "structures": "Shapes, conformers and spins were searched with the learned potential OrbMol-v2. The lowest few of each spin were then relaxed in PBE0-D3(BJ), which also gave the harmonic vibrations. That used x2c-TZVPPall on C and H, and the energies' basis on other atoms.", "energies": "Single points on those structures, each with a search for lower electronic states, in x2c-TZVPPall (quadruple zeta from K on) with added diffuse functions, and with no counterpoise correction. Open shells are unrestricted, and so is a singlet where that lowers it. Each species has the spin that is lowest in ωB97M-V, which is the main method. ωB97M(2) is a double hybrid. Its second-order term can fail badly for a partly filled d shell, above all in the first row.", "CCSD(T)": "On restricted Hartree–Fock orbitals, in x2c-TZVPPall, plus MP2's change on going to x2c-QZVPPall with added diffuse functions. Hf to Hg instead have cc-pwCVTZ-PP and cc-pwCVQZ-PP, with core potentials. The valence is correlated, with any shells just under it, and the rest is frozen. It isn't extrapolated to a complete basis. Where CCSD(T)'s reference wasn't Hartree–Fock's lowest determinant, both runs of MP2 kept that reference, by maximum overlap. ", "thermal_terms": "An ideal gas at 1 bar, of rigid rotors with PBE0-D3(BJ)'s unscaled harmonic vibrations. The entropy of modes under about 100 cm⁻¹ is damped by Grimme's formula. Only one conformer counts, so entropies and free energies of floppy molecules are rough. All the methods share these terms, and the spin–orbit shift.", "charges_and_bond_orders": "Intrinsic charges and spin populations come from the DFT code's own form of intrinsic atomic orbitals, and bond orders are Wiberg–Mayer indices in similar orbitals.", "spin_orbit_coupling": "Only degenerate radicals' first-order lowering is counted, from their PBE0 orbitals, or for a free atom from the DFT code's built-in PBE atom."}, "check_against_measurements": "This reaction counts as unchecked, as the check had too few cases like it. On 30 measured transition metals' bond enthalpies (nearly all to F, Cl or methyl, and none of them to Zr or Hf), ωB97M-V is off by a mean of 18 kJ/mol (4.8%), and passes the marks that were set beforehand.", "check_of_the_search": "Of 139 random reactions that were searched again, with 2.5 times the effort and other random starts, 0 of 263 species and 2 of 32 saddles came out over 4 kJ/mol lower. The largest fall in a barrier was 41 kJ/mol (13%). The reaction enthalpies moved by a mean of 0.1 kJ/mol (0.04%). That leaves out 1 whose repeat hadn't ended.", "doubts": ["Some of these results are doubtful; see the notes after them."], "products_less_reactants": {"enthalpy_at_298_K_kJ_per_mol": {"ωB97M-V": 407.7, "PBE0-D3(BJ)": 422.6, "r²SCAN-D4": 435.8, "ωB97M(2)": 426.7, "CCSD(T)": 456.8}, "agreement": "The 5 values agree on its sign. They span 49 kJ/mol, or 12% of ωB97M-V's.", "its_parts_kJ_per_mol": {"ωB97M-V electronic energy": 425.1, "spin–orbit shift": -15.4, "PBE0-D3(BJ) zero-point energy": -3.1, "heating to 298 K": 1.1}, "PBE0-D3(BJ)_entropy_at_298_K_J_per_mol_K": 138, "ωB97M-V_Gibbs_energy_at_1_bar_kJ_per_mol": {"298 K": 367, "500 K": 337, "700 K": 307}, "D3(BJ)_dispersion's_part_of_PBE0's_value_kJ_per_mol": 7.1}, "the_broken_bond_in_PBE0-D3(BJ)": {"ligand": "Br", "distances_Å": {"Sc–Br": 2.417}, "bond_order": 0.98, "relaxed_force_constant_N_per_m": 188, "ligand's_intrinsic_charge_e": -0.41, "ligand's_Bader_charge_e": -0.64, "electronic_energy_to_part_the_unrelaxed_fragments_kJ_per_mol": 444, "their_relaxation_afterwards_kJ_per_mol": {"the rest": -4, "the ligand": 0}}, "ceilings_on_the_rate": {"method": "A rough ceiling, as no path was searched: the equilibrium constant, times the rate at which the two products would rejoin if every collision of hard spheres 5 Å across did so, and at most kT/h. A barrier to rejoining, a change of spin or the need to line up makes the real rate lower, perhaps by powers of ten. It's the forward rate alone, in the high-pressure limit, so a small molecule at a reactor's pressure can be far slower, and a surface far faster. The rates aren't checked against measurements, and an error of 10 kJ/mol changes one 8-fold at 300 °C. The methods share their entropies, whose error can be tenfold too, and isn't in the spread.", "200 °C": {"log10_of_the_rate_per_s": {"ωB97M-V": -27.9, "PBE0-D3(BJ)": -29.6, "r²SCAN-D4": -31.0, "ωB97M(2)": -30.0, "CCSD(T)": -33.4}, "spread_across_methods_in_powers_of_ten": 5.4, "in_ωB97M-V": {"set_by": "the products' parting", "ΔH_kJ_per_mol": 407, "log10_of_the_prefactor_of_exp(−ΔH/RT)_per_s": 17.0}}, "300 °C": {"log10_of_the_rate_per_s": {"ωB97M-V": -20.1, "PBE0-D3(BJ)": -21.4, "r²SCAN-D4": -22.6, "ωB97M(2)": -21.8, "CCSD(T)": -24.5}, "spread_across_methods_in_powers_of_ten": 4.5, "in_ωB97M-V": {"set_by": "the products' parting", "ΔH_kJ_per_mol": 407, "log10_of_the_prefactor_of_exp(−ΔH/RT)_per_s": 17.0}}, "400 °C": {"log10_of_the_rate_per_s": {"ωB97M-V": -14.5, "PBE0-D3(BJ)": -15.7, "r²SCAN-D4": -16.7, "ωB97M(2)": -16.0, "CCSD(T)": -18.3}, "spread_across_methods_in_powers_of_ten": 3.8, "in_ωB97M-V": {"set_by": "the products' parting", "ΔH_kJ_per_mol": 407, "log10_of_the_prefactor_of_exp(−ΔH/RT)_per_s": 17.0}}}, "species": [{"species": "ScBr3", "name": "scandium tribromide", "formula": "Br3Sc", "spin": "singlet", "starts_relaxed": {"by the learned potential": 16, "by DFT, until clearly higher": 3}, "in_PBE0-D3(BJ)": {"bonds_to_the_centre": [{"ligand": "Br", "count": 3, "distances_Å": {"Sc–Br": 2.417}, "bond_order": 0.98, "relaxed_force_constant_N_per_m": 188, "ligand's_intrinsic_charge_e": -0.41}], "angles_degrees": {"Br–Sc–Br": [120]}, "centre's_charge_e": {"intrinsic": 1.23, "Bader": 1.93}, "dipole_moment_D": 0.02, "highest_filled_level_eV": -8.53, "orbital_gap_eV": 5.31, "zero_point_energy_kJ_per_mol": 7.0, "entropy_at_298_K_J_per_mol_K": 358, "strongest_harmonic_infrared_bands_[cm⁻¹,km/mol]": [[387, 268]], "atoms_Å": "Sc 0.000 0.000 0.000; Br -1.568 -0.990 -1.550; Br -0.702 0.550 2.247; Br 2.274 0.432 -0.693"}}, {"species": "ScBr2", "name": "scandium dibromide", "formula": "Br2Sc", "spin": "doublet", "⟨S²⟩_in_ωB97M-V": 0.751, "starts_relaxed": {"by the learned potential": 8, "by DFT, until clearly higher": 3}, "in_PBE0-D3(BJ)": {"bonds_to_the_centre": [{"ligand": "Br", "count": 2, "distances_Å": {"Sc–Br": 2.44}, "bond_order": 0.89, "relaxed_force_constant_N_per_m": 156, "ligand's_intrinsic_charge_e": -0.48}], "angles_degrees": {"Br–Sc–Br": [141]}, "centre's_charge_e": {"intrinsic": 0.97, "Bader": 1.44}, "centre's_intrinsic_spin_population": 1.04, "dipole_moment_D": 3.21, "highest_filled_level_eV": -5.55, "orbital_gap_eV": 2.89, "zero_point_energy_kJ_per_mol": 3.8, "entropy_at_298_K_J_per_mol_K": 321, "strongest_harmonic_infrared_bands_[cm⁻¹,km/mol]": [[228, 32], [374, 139]], "atoms_Å": "Sc 0.000 0.000 0.000; Br -2.210 -0.273 0.997; Br 1.610 -1.163 -1.418"}}, {"species": "Br", "name": "bromine atom", "formula": "Br", "smiles": "[Br]", "spin": "doublet", "⟨S²⟩_in_ωB97M-V": 0.752}], "notes_on_the_results": {"doubts": ["ωB97M-V's reaction energy is 49 kJ/mol below CCSD(T)'s 474 (both electronic), so the main value is unsure.", "The DFT code warned of ScBr2 in CCSD(T) (reference not lowest), so that method's value is less sure."]}, "run_times": ["search over shapes, conformers and spins, with the learned potential OrbMol-v2, 2 runs (3 to 4 atoms): 13 s each on 4 vCPUs (AMD EPYC).", "PBE0-D3(BJ) relaxations and vibrations, in the DFT code, 3 runs (1 to 4 atoms): 7 to 866 s each on 4 vCPUs (AMD EPYC, Intel Xeon).", "single points in four functionals, with PBE0's charges and bond orders, in the DFT code, 3 runs (1 to 4 atoms): 12 to 188 s each on 4 vCPUs (AMD EPYC, Intel Xeon).", "CCSD(T) in a triple-zeta basis, and MP2 in a quadruple-zeta one, in the DFT code (4 atoms): 26 s on 16 vCPUs (AMD EPYC).", "CCSD(T) in a triple-zeta basis, and MP2 in a quadruple-zeta one, in the DFT code, 2 runs (3 atoms): 76 to 138 s each on 8 vCPUs (AMD EPYC).", "CCSD(T) in a triple-zeta basis, and MP2 in a quadruple-zeta one, in the DFT code (1 atoms): 4 s on 4 vCPUs (AMD EPYC).", "PBE0-D3(BJ) single points of the two unrelaxed fragments, in the DFT code (3 atoms): 28 s on 4 vCPUs (AMD EPYC)."]}